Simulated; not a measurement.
{"formula": "Na3NiCo3O8", "space_group": "R-3m", "property": "band gap under pressure", "method": {"name": "r²SCAN+U (U = 2.4 eV on Ni and 2.3 eV on Co), from cells of slightly less and more volume with the shape and atoms relaxed, at 0 K", "program": "dft", "known_error": "In our tests of r²SCAN on nine mostly stiff crystals without moments, the gap's dE/d ln V was on average 1.0 eV from the measured one and its dE/dP 7 meV per GPa, though a soft crystal's error per GPa can be many times that."}, "notes": ["The remaining notes are on the crystal's structure and ground state.", "In a compound of low-spin Fe, Co or Ni without moments, the gap in r²SCAN+U can be too wide as well as too narrow."], "caution": "Some of these results are doubtful; see the notes after them.", "structure": {"cell": {"a": 5.668, "c": 15.905}, "sites": [["Na", "9d", 0.5, 0, 0.5], ["Ni", "3a", 0, 0, 0], ["Co", "9e", 0.5, 0, 0], ["O", "6c", 0, 0, 0.2701], ["O", "18h", 0.1637, 0.8363, 0.0615]], "relaxed_in": "r²SCAN+U (U = 2.4 eV on Ni and 2.3 eV on Co)", "starting_structure": "a calculated one, made by putting other elements into a structure from the Materials Project or the Crystallography Open Database and relaxing it with the learned potential PET-OMat"}, "values": {"gap_slope_with_pressure_meV_per_GPa": -6.2, "gap_slope_with_log_volume_eV": 0.81, "least_direct_gap_slope_with_log_volume_eV": 0.94, "hydrostatic_bulk_modulus_GPa": 130}, "ground_state": {"method": "r²SCAN+U", "program": "dft", "energy_above_hull_meV_per_atom": 0, "band_gap_eV": 1.47, "magnetic_order": "none"}, "notes_on_the_results": {"notes": ["With 2% less and more volume (steps of 0.02 in ln V), and the shape and atoms relaxed, the pressure changes by +2.73 and −2.48 GPa, which is a bulk modulus of 130 GPa. Each 1% of volume changes a by 0.23% and c by 0.54%.", "The r²SCAN+U gap changes by −17 meV when squeezed and by +15 meV when stretched, so dE/d ln V is 0.81 eV and dE/dP is −6.2 meV per GPa.", "The least direct gap changes by −20 meV when squeezed and by +18 meV when stretched, so its dE/d ln V is 0.94 eV and its dE/dP is −7.2 meV per GPa.", "A slope of under 1 eV in the volume is within the method's error, so even its sign is unsure."]}, "run_times": {"this_property": ["r²SCAN+U relaxation in a fixed cell, 5 runs (15 atoms, 320 k-points): from 7 s (1 step) to 24 s (3 steps) on 16 vCPUs (Intel Xeon), summing to 76 s.", "r²SCAN+U single point with band energies, 3 runs (15 atoms, 320 k-points, bands at 37 k-points): 20 to 21 s each on 4 vCPUs (Intel Xeon), summing to 61 s.", "Together these used 24 vCPU-minutes."]}}